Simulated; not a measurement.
{"formula": "Co4RuGa5", "space_group": "P4/mmm", "property": "Bader charges", "method": {"name": "r²SCAN, with Bader's analysis of the density", "program": "our DFT code", "known_error": "In our tests on over 100 crystals, our DFT code's and VASP's mean charges of an element differed by 0.01 e in the median, and by about 0.3 e at most, in perchlorates, where our DFT code's match a calculation with all the electrons."}, "notes": ["Sites are numbered by element in the order of the structure's list, and are given only where an element's atoms differ by 0.05 e or more.", "A Bader charge is not an oxidation state: in a salt it's usually smaller, and in an alloy it also counts how the atoms share the space.", "Our own script averages the atoms' charges, and gives any maximum of the density on a bond between two like atoms of a non-metal or metalloid to those atoms.", "Electrons between the atoms, as in an electride, count as an atom's unless the density has a maximum there.", "The remaining notes are on the crystal's structure and ground state.", "r²SCAN puts the magnetic metals Cr, Fe and Co too low in energy beside many of their compounds, so one that has been made can seem unstable, most of all where that element is among its competing phases.", "r²SCAN can give a metal moments that are too large, or that the real one lacks, and can choose the wrong order."], "caution": "The crystal's structure or ground state is in some doubt; see the notes after the results.", "structure": {"cell": {"a": 2.912, "c": 14.257}, "sites": [["Co", "2g", 0, 0, 0.2072], ["Co", "2g", 0, 0, 0.4023], ["Ru", "1a", 0, 0, 0], ["Ga", "1d", 0.5, 0.5, 0.5], ["Ga", "2h", 0.5, 0.5, 0.1065], ["Ga", "2h", 0.5, 0.5, 0.3033]], "relaxed_in": "r²SCAN", "starting_structure": "a calculated one from the Alexandria database"}, "values": {"mean_charges_e": {"Co": -0.31, "Ru": -0.62, "Ga": 0.37}, "charges_of_unlike_sites_e": {"Ga1": 0.31, "Ga2": 0.46, "Ga3": 0.32}, "mean_basin_volumes_Å3": {"Co": 12.1, "Ru": 15.7, "Ga": 11.4}}, "ground_state": {"method": "r²SCAN", "program": "our DFT code", "energy_above_hull_meV_per_atom": 34, "magnetic_order": "antiferromagnetic"}, "notes_on_the_results": {"notes": ["The remaining notes are on the crystal's structure and ground state.", "In its magnetic order, a distortion strains the crystal by up to 1.5%, which is averaged out in the structure that is given."]}, "run_times": {"this_property": ["Our DFT code, r²SCAN single point with Bader charges (20 atoms, 392 k-points, spin-polarised): 2.7 min on 16 vCPUs (AMD EPYC)."]}}